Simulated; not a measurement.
{"step": "HI* → H* + I*", "face": "W(110)", "about": "Part of a network of reactions for the thermal atomic layer deposition of W on itself. The slab was cut from the crystal at rev-vdW-DF2's lattice (a = 3.172 Å), and is 6.7 Å thick, with its lowest 50% of atoms held. In rev-vdW-DF2's tests of this slab with Cl, CO and an adatom, a finer k-mesh than the energies' moved an energy of adsorption by up to 0.04 eV (2.1%), a wider cell (where the site was the same) by 0.010 eV (0.5%), and more held layers by 0.02 eV (0.8%), where the percentages are of those energies' mean size.", "method": "Plane-wave PAW DFT in our DFT code. rev-vdW-DF2 made the structures and vibrations, from starts that learned potentials proposed, and r²SCAN+rVV10, optB88-vdW and RPBE are single points on those structures. optB88-vdW is close kin to rev-vdW-DF2, so their agreement shows little, and RPBE has no dispersion, so it binds large fragments too weakly. A star marks what is adsorbed. Each fragment is alone in its cell on a clean face, where a film that grows is crowded and rough. Energies are electronic, with no zero-point energy unless they say so. The slab is W64, with its lowest 32 atoms held, in a cell of 1.14 nm² by 22.5 Å, with a dipole correction. Its k-mesh is 3×3 for structures and 3×3 for energies, which are extrapolated from a Gaussian smearing of 0.2 eV. Each energy had a search for lower electronic states. rev-vdW-DF2's also tested for a magnet, and the other methods have spin only where it found one. Wavenumbers are with the slab held still, so by the reduced mass the stretch of a bond to one of its atoms is too low, by up to about half where that atom is much the lighter. Reactants and products are each at their lowest found, and apart, from runs that aren't among those timed here. Free molecules and solids were relaxed in rev-vdW-DF2 too, in cells and meshes of their own, and each method has one cutoff for them and the slab. Atoms count as bonded within 1.22 times the sum of their covalent radii plus 0.1 Å, and hollows of different stacking aren't told apart.", "search": "The learned potential PET-MAD began 18 scans and 40 guesses with the bonds half made, and refined the lowest, which it also tried at 24 other places. Another learned potential climbed from 32 copies of the lowest tops. DFT tried 1 of the lowest paths, and a lower one may exist. Moves between sites and conformers are taken to be faster than the step. One calculator jumped between all these structures, which is the likely cause of any warning on its trajectory's energy.", "known_errors": ["Against 15 barriers of small molecules on Ru, Rh, Ir and NiAl, derived from measurements (three are those of functionals that match molecular beams, one of them RPBE), the mean absolute error was 0.41 eV (46% of the mean size) in rev-vdW-DF2, 0.50 (55%) in r²SCAN+rVV10, 0.35 (39%) in optB88-vdW and 0.16 (18%) in RPBE. On average rev-vdW-DF2 put the 7 from the gas 0.56 eV (77%) too low, the 5 splittings on the surface 0.29 eV (31%) too low and the 3 recombinations 0.28 eV (22%) too high. In rev-vdW-DF2, 29 differences between them of over 0.2 eV (0.87 on average) were 58% off, and 86% had the right sign. So rev-vdW-DF2 missed our pass mark (0.2 eV and 25%, with differences under 50% off and 85% right in sign). RPBE met it. Trends between faces are barely tested. No measured case had a halogen, a precursor or a large ligand, or was on Mo or a silicide.", "A random 162 steps were searched again on PET-MAD alone, about three times as hard and from another seed. In rev-vdW-DF2 its top was over 0.1 eV lower (about 14% of a typical barrier) in 24, and that much higher in 11. Only 10 of the lower ones were converged saddles that lead to the products, and those were at most 0.5 eV lower.", "As a test of the program alone, VASP made r²SCAN+rVV10 single points on the same structures for 1099 steps of smaller fragments without spin. Its barriers differed from our DFT code's by a mean 0.004 eV (0.6% of their mean size), and by at most 0.03."], "outcome": "The top is a saddle that was converged on DFT's forces, with a negative curvature along its mode. DFT relaxations from its two sides gave the structures before and after it. Those could stop at 0.05 eV/Å, so either may be a shelf and no true minimum. The saddle's mode hardly changes the reacting I–H distance, so it's mainly another motion, such as a turn, a slide or an approach to the slab.", "top_above_the_reactants_eV": {"rev-vdW-DF2": 0.02, "r²SCAN+rVV10": 0.01, "optB88-vdW": 0.03, "RPBE": 0.05, "range": "0.04 eV, of values near zero (0.02 eV without RPBE)"}, "top_above_the_free_molecule_eV": {"rev-vdW-DF2": -0.83, "r²SCAN+rVV10": -0.98, "optB88-vdW": -0.77, "RPBE": -0.21, "range": "0.77 eV, 110% of their mean size (0.21 eV without RPBE)", "signs": "agree"}, "reaction_energy_eV": {"rev-vdW-DF2": -2.4, "r²SCAN+rVV10": -2.66, "optB88-vdW": -2.37, "RPBE": -2.34, "range": "0.32 eV, 13% of their mean size (0.29 eV without RPBE)", "signs": "agree"}, "rates": {"about": "By transition-state theory, at kT/h over the highest in free energy of the top and the two sides, with no tunnelling, diffusion or count of equivalent paths. Where two fragments meet, a constant is per site, and is to be multiplied by both coverages. The adsorbate's atoms vibrate harmonically on a rigid slab, with imaginary modes and those under 50 cm⁻¹ raised to that, which understates the entropy of what is loosely bound.", "°C": [200, 300, 400], "forward": {"rev-vdW-DF2_zero_point_change_to_the_top_eV": -0.03, "rev-vdW-DF2_prefactor_over_the_top_at_300_°C_per_s": "3.2e+12", "log10_rate_constant_per_s": {"rev-vdW-DF2": [12.6, 12.6, 12.6], "r²SCAN+rVV10": [12.7, 12.7, 12.7], "optB88-vdW": [12.5, 12.5, 12.6], "RPBE": [12.3, 12.4, 12.4], "range": [0.4, 0.3, 0.3], "range_without_RPBE": [0.2, 0.2, 0.1]}}, "backward": {"rev-vdW-DF2_zero_point_change_to_the_top_eV": -0.06, "rev-vdW-DF2_prefactor_over_the_top_at_300_°C_per_s": "9.8e+12", "log10_rate_constant_per_s": {"rev-vdW-DF2": [-12.1, -7.7, -4.6], "r²SCAN+rVV10": [-14.9, -9.9, -6.5], "optB88-vdW": [-12.0, -7.5, -4.4], "RPBE": [-11.9, -7.5, -4.4], "range": [3.0, 2.4, 2.1], "range_without_RPBE": [2.9, 2.4, 2.1]}}, "from_the_gas": {"about": "Of an ideal gas that is trapped at every collision, and then either leaves or takes this step, on 15 sites a nm².", "collisions_per_site_and_s_at_10_Pa": [7100.0, 6500.0, 6000.0], "log10_chance_per_collision": {"rev-vdW-DF2": [0.0, 0.0, 0.0], "r²SCAN+rVV10": [0.0, 0.0, 0.0], "optB88-vdW": [0.0, 0.0, 0.0], "RPBE": [-0.6, -0.9, -1.0], "range": [0.6, 0.9, 1.0], "range_without_RPBE": [0.0, 0.0, 0.0]}}}, "in_rev-vdW-DF2": {"apart": {"HI*": "I to 2 W", "H*": "H to 3 W", "I*": "I to 3 W"}, "along_the_path": {"before": {"eV_against_the_top_on_the_structures_mesh": -0.02, "parting_I1–H2_Å": 1.73, "bonded": "I to 2 W"}, "top": {"eV_against_the_top_on_the_structures_mesh": 0.0, "parting_I1–H2_Å": 1.75, "bonded": "I to 2 W"}, "after": {"eV_against_the_top_on_the_structures_mesh": -2.33, "parting_I1–H2_Å": 3.17, "bonded": "I to 3 W; H to 3 W"}}, "at_the_top": {"bonds_to_the_slab_Å": {"I1–W(s)": [2.81, 2.83]}, "own_bonds_Å": {"I1–H2": 1.75}, "bader_charge_e": -0.07, "bader_charges_e": {"I1": 0.03, "H2": -0.11}, "work_function_eV": {"clean": 5.02, "with_it": 4.5}, "d_band_centre_of_the_bonded_atoms_when_clean_eV": 0.0, "largest_move_of_a_slab_atom_Å": 0.05, "wavenumbers_cm-1": "148i 66 86 150 358 1383", "structure_Å": "I1 0.00 0.00 2.47; H2 1.62 0.56 2.80; W(s) 0.45 -1.36 0.03; W(s) -0.52 1.29 0.03"}}, "notes": ["No barrier was sought between the gas and its adsorbed state."], "run_times": ["a search for a fragment's poses with the learned potential PET-MAD (66 atoms): 71 s on 16 vCPUs (AMD EPYC).", "a search for a step's saddles with the learned potential PET-MAD (66 atoms): 805 s on 16 vCPUs (AMD EPYC).", "rev-vdW-DF2 search for a saddle and its ends in our DFT code, with the learned potential PET-MAD choosing the steps (66 atoms): 576 s on 16 vCPUs (AMD EPYC).", "rev-vdW-DF2 relaxation of a slab in our DFT code (64 atoms): 78 s on 16 vCPUs (Intel Xeon).", "rev-vdW-DF2 single point on a slab in our DFT code, with a search for lower electronic states, 3 runs (64 to 66 atoms): 35 to 547 s each on 16 vCPUs (AMD EPYC, Intel Xeon).", "r²SCAN+rVV10 single point on a slab in our DFT code, with a search for lower electronic states, 2 runs (64 to 66 atoms): 196 to 232 s each on 16 vCPUs (Intel Xeon).", "optB88-vdW single point on a slab in our DFT code, with a search for lower electronic states, 2 runs (64 to 66 atoms): 75 to 219 s each on 16 vCPUs (AMD EPYC, Intel Xeon).", "RPBE single point on a slab in our DFT code, with a search for lower electronic states, 2 runs (64 to 66 atoms): 36 to 45 s each on 16 vCPUs (AMD EPYC).", "searches for saddles and their ends with a learned potential, and not DFT (66 atoms): 17 s on one shared H100.", "rev-vdW-DF2 force constants of an adsorbate by finite differences in our DFT code (66 atoms): 828 s on 16 vCPUs (Intel Xeon)."]}